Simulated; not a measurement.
{"formula": "MgAg4Sn", "space_group": "Cmmm", "property": "electric field gradients and quadrupole couplings", "method": {"name": "r²SCAN", "program": "dft", "known_error": "In our tests on 74 crystals, 83 quadrupole couplings of various elements lay typically 10% from the measured ones, and within 25% four times in five, though small ones can be far off."}, "notes": ["The gradients are for atoms at rest. Vzz is the tensor's principal value of largest size. A coupling is the size of eQVzz/h, for the isotope's tabulated quadrupole moment Q (Stone, IAEA, INDC(NDS)-0833, 2021). A site's number counts its element's sites in the structure's order.", "Spin–orbit coupling is left out, which can move the gradients at and beside Sn. In our tests it moved some heavy elements' by next to nothing, and Bi's in Bi₂Se₃ by over half.", "The remaining notes are on the crystal's structure and ground state.", "r²SCAN puts grey tin, the reference for Sn, about 0.1 eV per atom too far below white tin, the metal (against the real difference in Mehl et al., arXiv:2010.07168). So a metal's formation energy can be about 0.1 eV too high for each Sn atom, as our fit to measured intermetallics also finds, with a wide scatter. That changes its energy above the hull only where elemental Sn is a competing phase."], "caution": "Some of these results are doubtful; see the notes after them.", "structure": {"cell": {"a": 4.412, "b": 11.56, "c": 4.374}, "sites": [["Mg", "2a", 0, 0, 0], ["Ag", "4i", 0, 0.3293, 0], ["Ag", "4j", 0, 0.1678, 0.5], ["Sn", "2c", 0.5, 0, 0.5]], "relaxed_in": "r²SCAN", "starting_structure": "a calculated one from the Alexandria database"}, "values": {"sites": {"Mg": {"Vzz_1e21_V_per_m2": -0.29, "asymmetry": 0.47, "Vzz_axis": "along b", "isotope": "25Mg", "quadrupole_coupling_size_MHz": 1.41, "highest_NQR_line_MHz": 0.406}, "Ag1": {"Vzz_1e21_V_per_m2": 0.69, "asymmetry": 0.86}, "Ag2": {"Vzz_1e21_V_per_m2": 2.44, "asymmetry": 0.03}, "Sn": {"Vzz_1e21_V_per_m2": 7.14, "asymmetry": 0.02}}}, "ground_state": {"method": "r²SCAN", "program": "dft", "energy_above_hull_meV_per_atom": 34, "magnetic_order": "none"}, "notes_on_the_results": {"notes": ["At Ag1, Ag2 and Sn, a coarser mesh of k-points may change the gradient by up to a quarter, or by 0.04 × 10²¹ V/m² where it is small.", "Where the asymmetry is near 1, Vzz's sign and axis say little.", "The remaining notes are on the crystal's structure and ground state.", "The crystal's relaxation began in space group C2/m with 6 atoms in the primitive cell, and ended within 0.03 Å of the higher symmetry of space group Cmmm."]}, "run_times": {"this_property": ["r²SCAN single point with electric field gradients (6 atoms, 3,528 k-points): 20 s on 16 vCPUs (Intel Xeon).", "r²SCAN single point with electric field gradients (6 atoms, 1,600 k-points): 26 s on 4 vCPUs (Intel Xeon).", "Together these used 7.1 vCPU-minutes."]}}